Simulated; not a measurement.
{"formula": "Zn3(BO3)2", "space_group": "C2/c", "property": "relaxed structure and formation energy", "method": {"name": "r²SCAN", "program": "dft", "known_error": "On oxides and halides in our tests, it missed measured formation enthalpies by 0.07 eV per atom and volumes by 1% on average. Its competing phases and elements may have used any of our builds. Put on one zero, their energies agreed within 0.13 meV per atom in nine of ten, but about one magnetic run in fifty ended in another state."}, "notes": ["A learned potential took the relaxation's first steps, and DFT finished it. No distortion of lower symmetry was looked for, except any that an order of spins or orbitals brings, so the crystal may be unstable against one.", "The hull is built from a list of measured and predicted phases of these elements, in the same method. Most of those were relaxed by a learned potential and then loosely by DFT, which in a few left the potential's cell as it was.", "A label such as Zn1 counts that element's sites, in the structure's order.", "The formation energy is relative to hcp Zn, α-rhombohedral B and O₂ molecules.", "The gap in r²SCAN is typically 20 to 30% too narrow, by our tests."], "values": {"formation_energy_eV_per_atom": -2.076, "energy_above_hull_meV_per_atom": 28, "cohesive_energy_eV_per_atom": 5.15, "band_gap_eV": 3.42, "gap_is_direct": false, "least_direct_gap_eV": 3.62, "density_g_per_cm3": 4.25, "volume_Å3_per_atom": 11.13, "magnetic_order": "none", "dimensions_of_bonding": 3, "is_polar": false, "nearest_neighbours_Å": {"B–O": 1.36, "Zn–O": 1.9}, "neighbours": {"Zn1, Zn2 and Zn3": "4 O at 1.90 to 2.01 Å [ZnO₄, with angles of 86 to 134°]", "B1 and B2": "3 O at 1.36 to 1.38 Å", "O1, O2, O3, O4, O5 and O6": "1 B at 1.36 to 1.38 Å and 2 Zn at 1.90 to 2.01 Å"}, "shortest_distances_of_other_pairs_Å": {"Zn–Zn": 2.91}, "lowest_mixture_of_other_formulas": [{"formula": "Zn4B6O13", "space_group": "I-43m", "share_of_atoms": 0.697, "formation_energy_eV_per_atom": -2.308, "structure_is_from": "the Materials Project"}, {"formula": "ZnO", "space_group": "P6_3mc", "share_of_atoms": 0.303, "formation_energy_eV_per_atom": -1.636, "structure_is_from": "the Materials Project"}], "energy_above_that_mixture_meV_per_atom": 28}, "measured": ["Measured at an unlisted temperature: a = 23.805 Å, b = 5.048 Å, c = 8.381 Å and β = 102.90° (Baur and Tillmanns, Zeitschrift für Kristallographie, 1970; COD 9008193). The relaxed volume is 0.2% smaller. In the measured cell, the relaxed fractional coordinates put every atom within 0.04 Å of its measured place.", "Measured: volume 11.16 Å³/atom (diffraction)."], "structure": {"cell": {"a": 23.779, "b": 5.034, "c": 8.407, "beta": 103.23}, "sites": [["Zn", "8f", 0.0499, 0.1754, 0.1771], ["Zn", "8f", 0.1271, 0.3166, 0.8795], ["Zn", "8f", 0.2091, 0.3081, 0.211], ["B", "8f", 0.0654, 0.3231, 0.538], ["B", "8f", 0.1871, 0.1851, 0.5196], ["O", "8f", 0.0364, 0.1977, 0.3994], ["O", "8f", 0.0805, 0.1812, 0.6812], ["O", "8f", 0.0811, 0.4131, 0.0404], ["O", "8f", 0.1629, 0.3244, 0.3788], ["O", "8f", 0.1843, 0.0876, 0.0199], ["O", "8f", 0.2153, 0.3154, 0.6596]], "relaxed_in": "r²SCAN", "before_relaxation": {"source": "a measured one from the Crystallography Open Database", "space_group": "C2/c", "cell": {"a": 23.805, "b": 5.048, "c": 8.381, "beta": 102.9}, "sites": [["Zn", "8f", 0.0495, 0.1709, 0.1749], ["Zn", "8f", 0.1275, 0.3159, 0.8787], ["Zn", "8f", 0.2095, 0.3079, 0.2103], ["B", "8f", 0.066, 0.3213, 0.534], ["B", "8f", 0.187, 0.1835, 0.5187], ["O", "8f", 0.0363, 0.2018, 0.4001], ["O", "8f", 0.0798, 0.1874, 0.6797], ["O", "8f", 0.082, 0.4115, 0.0412], ["O", "8f", 0.1633, 0.3217, 0.3786], ["O", "8f", 0.1843, 0.0883, 0.0211], ["O", "8f", 0.2149, 0.3132, 0.6612]]}}, "notes_on_the_results": {"notes": ["Through its 4 O, Zn1 shares an edge with 1 Zn, and corners with 2 Zn (Zn–O–Zn 119 to 127°) and 4 B. Through their 4 O, Zn2 and Zn3 each share corners with 4 Zn (Zn–O–Zn 102 to 127°) and 4 B. Through its 3 O, each B shares corners with 6 Zn.", "Another structure of this formula, one from the Materials Project in space group P-1, lies 3 meV per atom below the crystal, which counts as a tie, and has nearly the same volume.", "The relaxed crystal is itself among the listed phases, one from the Materials Project, and the Materials Project or the COD lists a sample in its space group.", "No moments survive from a start with parallel spins.", "The band gap is indirect, from the zone-boundary point k = (0.5, 0.5, 0) to Γ. The least direct gap lies at Γ. Here k is in the reciprocal axes of the conventional cell."]}, "run_times": {"relaxation_and_ground_state": ["The learned potential PET-MAD, first guess at the structure, which DFT may not use (44 atoms): 10 s on 4 vCPUs (AMD EPYC).", "r²SCAN single point, 2 runs (44 atoms): 16 s (25 k-points, spin-polarised) and 20 s (100 k-points) on 16 vCPUs (AMD EPYC).", "r²SCAN relaxation (44 atoms, 25 k-points, 4 steps): 14 s on 16 vCPUs (AMD EPYC).", "r²SCAN single point with band energies, 3 runs (44 atoms, 25 k-points): from 11 s (bands at 15 k-points) to 22 s (bands at 74 k-points) on 16 vCPUs (AMD EPYC), summing to 47 s.", "Together these used 27 vCPU-minutes."]}}